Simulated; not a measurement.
{"formula": "CsAsF6", "space_group": "R-3", "property": "band gap", "method": {"name": "HSE06, without phonons or spin–orbit coupling, but for the values that name the coupling", "program": "dft"}, "notes": ["Coordinates of k are in the reciprocal axes of the conventional cell."], "structure": {"cell": {"a": 7.707, "c": 7.913}, "sites": [["Cs", "3a", 0, 0, 0], ["As", "3b", 0, 0, 0.5], ["F", "18f", 0.0512, 0.204, 0.6279]], "relaxed_in": "r²SCAN", "starting_structure": "a calculated one from the Materials Project"}, "values": {"band_gap_eV": 8.36, "gap_type": "indirect", "valence_top_at": "zone-boundary point k = (0.5, 0, 0.5)", "conduction_bottom_at": "Γ", "least_direct_gap_eV": 8.4, "least_direct_gap_at": "Γ", "band_gap_with_spin_orbit_eV": 8.36}, "ground_state": {"method": "r²SCAN", "program": "dft", "energy_above_hull_meV_per_atom": 0, "band_gap_eV": 6.78, "magnetic_order": "none"}, "notes_on_the_results": {"notes": ["Spin–orbit coupling doesn't change the gap in r²SCAN on this structure, and so is taken not to change HSE06's."], "on_the_method": {"known_error": "In our tests on 19 halides to which it gave over 6 eV, HSE06 was 2 eV narrower than the measured gap on average."}}, "run_times": {"this_property": ["HSE06 single point with band energies (8 atoms, 54 k-points, bands at 3 k-points): 11 s on 16 vCPUs (AMD EPYC).", "r²SCAN+SOC single point with band energies (8 atoms, 81 k-points, with a search for the band edges over many further k-points): 6 s on 16 vCPUs (AMD EPYC).", "Together these used 4.5 vCPU-minutes.", "Of these, the runs added for a study of the band edges with spin–orbit coupling (methods run: r²SCAN+SOC) used 96 vCPU-seconds.", "A calculation may also rest on runs that weren't added for it."]}}